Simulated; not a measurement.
{"formula": "CsMnF4·2H2O", "space_group": "C2/c", "property": "relaxed structure and formation energy", "method": {"name": "r²SCAN+U (U = 1.7 eV on Mn)", "program": "dft", "known_error": "On oxides and halides with a U in our tests, it missed measured formation enthalpies by 0.03 eV per atom and volumes by 1% on average. Its competing phases and elements may have used one too. Put on one zero, their energies agreed within 0.13 meV per atom in nine of ten, but about one magnetic run in fifty ended in another state."}, "notes": ["The hull is built from a list of measured and predicted phases of these elements, in the same method. Most of those were relaxed by a learned potential and then loosely by DFT, which in a few left the potential's cell as it was.", "The energies of the metals with a U, and of O₂, F₂ and Cl₂, each have a shift that is fitted to measured formation enthalpies.", "In our tests on fluorides of Cr and Co, the method favoured the metal's higher valence by about 0.2 eV per metal atom, which bears on the energy above the hull.", "The formation energy leaves out zero-point energy, which matters with so much hydrogen.", "A label such as H1 counts that element's sites, in the structure's order.", "The formation energy is relative to bcc Cs, Mn's fitted energy, O₂'s fitted energy, H₂ molecules and F₂'s fitted energy.", "Our list of phases has no other structure of this formula, so none was compared.", "In our tests on five chlorides and bromides, the gap in r²SCAN with a U was up to 1.5 eV too narrow. We have tested no fluoride, whose gap may be several eV too narrow.", "r²SCAN+U can choose the wrong magnetic order, or give one to a crystal that really has none."], "caution": "Some of these results are doubtful; see the notes after them.", "values": {"formation_energy_eV_per_atom": -2.038, "energy_above_hull_meV_per_atom": 0, "band_gap_eV": 2.32, "gap_is_direct": true, "least_direct_gap_eV": 2.32, "density_g_per_cm3": 3.22, "volume_Å3_per_atom": 12.87, "magnetic_order": "ferromagnetic", "kind_of_order_is_decided_in_this_method": false, "net_moment_μB_per_formula_unit": 4.0, "dimensions_of_bonding": 3, "is_polar": false, "nearest_neighbours_Å": {"O–H": 0.98, "H–F": 1.65, "Mn–F": 1.86, "Cs–F": 3.03}, "neighbours": {"Cs": "8 F at 3.03 to 3.27 Å and 2 O at 3.22 Å [2 more O at 3.98 Å]", "Mn": "4 F at 1.86 Å and 2 O at 2.23 Å [MnF₄O₂ octahedron]", "O": "2 H at 0.98 Å (108° apart), 1 Mn at 2.23 Å and 1 Cs at 3.22 Å", "H1 and H2": "1 O at 0.98 Å, facing 1 F at 1.65 to 1.67 Å (O–H···F 175 to 176°)", "F1 and F2": "1 H at 1.65 to 1.67 Å (bonded to another atom), 1 Mn at 1.86 Å and 2 Cs at 3.03 to 3.27 Å"}, "lowest_mixture_of_other_formulas": [{"formula": "H2O", "space_group": "Cmc2_1", "share_of_atoms": 0.5, "formation_energy_eV_per_atom": -1.094, "structure_is_from": "the Materials Project"}, {"formula": "CsMnF4", "space_group": "P4/n", "share_of_atoms": 0.5, "formation_energy_eV_per_atom": -2.977, "structure_is_from": "the Materials Project"}], "energy_above_that_mixture_meV_per_atom": -3}, "measured": ["Measured at an unlisted temperature, in space group C2: a = 11.891 Å, b = 6.589 Å, c = 9.307 Å and β = 121.77° (Dubler et al., Helvetica Chimica Acta 60, 1589, 1977; COD 1529823). The relaxed volume is 0.4% smaller. The relaxed crystal is more symmetric than the measured one: its cell's shape differs by strains of up to 0.9%, and its atoms are displaced by up to 0.17 Å.", "Measured: density 3.19 g/cm³ (monoclinic, C2/c, measured density).", "Measured on CsMnH4O2F4 (C2): volume 12.92 Å³/atom (diffraction)."], "structure": {"cell": {"a": 11.971, "b": 6.576, "c": 9.31, "beta": 122.56}, "sites": [["Cs", "4e", 0, 0.2205, 0.25], ["Mn", "4c", 0.25, 0.25, 0], ["O", "8f", 0.1269, 0.3563, 0.7311], ["H", "8f", 0.0465, 0.2831, 0.6474], ["H", "8f", 0.1698, 0.405, 0.6728], ["F", "8f", 0.0968, 0.1675, 0.9885], ["F", "8f", 0.2326, 0.4899, 0.5644]], "relaxed_in": "r²SCAN+U (U = 1.7 eV on Mn)", "before_relaxation": {"source": "a measured one from the Crystallography Open Database", "space_group": "C2", "cell": {"a": 11.891, "b": 6.589, "c": 9.307, "beta": 121.77}, "sites": [["Cs", "2a", 0, 0, 0], ["Cs", "2b", 0, 0.4431, 0.5], ["Mn", "4c", 0.2499, 0.4709, 0.2498], ["O", "4c", 0.1312, 0.5721, 0.9759], ["O", "4c", 0.1356, 0.8798, 0.49], ["H", "4c", 0.044, 0.5009, 0.902], ["H", "4c", 0.046, 0.9429, 0.415], ["H", "4c", 0.176, 0.6329, 0.92], ["H", "4c", 0.179, 0.8169, 0.432], ["F", "4c", 0.0944, 0.3924, 0.2387], ["F", "4c", 0.0983, 0.0483, 0.7333], ["F", "4c", 0.2292, 0.7161, 0.8074], ["F", "4c", 0.2339, 0.7328, 0.309]]}}, "notes_on_the_results": {"notes": ["DFT reaches this structure both by itself and after a learned potential has taken the relaxation's first steps. No distortion of lower symmetry was looked for, except any that an order of spins or orbitals brings, so the crystal may be unstable against one.", "The lowest orders that were compared lie within 1 meV per magnetic atom of each other, so in this method the crystal would order only below about 10 K, if at all, unless other pairs of spins couple more strongly.", "The crystal's relaxation began in space group C2 with 24 atoms in the primitive cell, and ended within 0.03 Å of the higher symmetry of space group C2/c.", "The relaxed crystal is itself among the listed phases, and the Materials Project or the COD lists a sample in its space group.", "The magnetic order is undecided, since the lowest states are too close to rank with confidence.", "The gap depends on the order: in r²SCAN+U and on the same k-points, another state, with opposed spins and no net moment, has a gap that is 0.08 eV wider.", "Occupations of the d shells' natural orbitals, out of 1 for each spin, with U = 1.7 eV on Mn: Mn, majority 1.00 × 2, 0.99 × 2, 0.36 and minority 0.22, 0.13, 0.09, 0.06, 0.05.", "The electrons with a U may settle in several states, and this is the lowest that a search found in this cell.", "The band gap is direct, at Γ. Both edges of the gap belong to the majority spin."]}, "run_times": {"relaxation_and_ground_state": ["The learned potential PET-OMat, first guess at the structure, which DFT may not use (24 atoms): 16 s on 4 vCPUs (AMD EPYC).", "r²SCAN+U single point, 16 runs (spin-polarised): from 7 s (24 atoms, 36 k-points, light settings) to 36 s (48 atoms, 72 k-points) on 16 vCPUs (AMD EPYC), summing to 4.0 min.", "r²SCAN+U single point, 3 runs (24 atoms, spin-polarised, light settings): from 12 s (18 k-points) to 18 s (32 k-points) on 4 vCPUs (AMD EPYC), summing to 42 s.", "r²SCAN+U search for the lowest filling of the orbitals, 3 runs (24 atoms, 12 k-points, spin-polarised, light settings): 16 to 48 s each on 4 vCPUs (AMD EPYC), summing to 1.8 min.", "r²SCAN+U relaxation, 4 runs (spin-polarised): from 14 s (24 atoms, 18 k-points, 5 steps) to 44 s (24 atoms, 36 k-points, 8 steps) on 16 vCPUs (AMD EPYC), summing to 2.0 min.", "r²SCAN+U single point with band energies, 2 runs (24 atoms, 144 k-points, spin-polarised): 20 s (bands at 5 k-points) and 32 s (bands at 78 k-points) on 16 vCPUs (AMD EPYC).", "Together these used 2.0 vCPU-hours."]}}